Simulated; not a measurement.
{"formula": "Bi4GeTe6S", "space_group": "P-3m1", "property": "Seebeck coefficient against doping and temperature", "of": {"carriers": "holes"}, "method": {"name": "Boltzmann equation at a constant relaxation time, on r²SCAN's bands with spin–orbit coupling and without rVV10", "program": "The DFT code and BoltzTraP2 26.3.1", "known_error": "In our tests on six undoped semimetals at 300 K, it had the wrong sign in four, and missed the measured coefficients by 9 to 177 μV/K. In later tests with the DFT code on ScAs and WSi₂, whose bands overlap by over 1 eV, it had the right signs, and missed their small coefficients by up to 7 μV/K. In our tests on 18 doped crystals with gaps under 1 eV in r²SCAN, it missed 76 measured coefficients by 24 μV/K in the median, and nine in ten by under 100. Our checks add no k-points between the lines that a note describes, so a value can occasionally be off by several times what they show, above all where many bands cross near an edge, as in a supercell."}, "notes": ["The undoped values hang on the gap, and the coefficient above all on the assumption that electrons and holes have the same relaxation time.", "Each mass is that of one parabolic band with as many holes and the same conductivity or Seebeck coefficient. Those are of the holes alone, and count the undoped crystal's own among them. The Seebeck mass is null where no such band was found.", "The values without an axis are for grains of all orientations side by side.", "While one sign of carrier conducts, the coefficient depends on how the relaxation time changes with energy, and not on its length. The second set of values has scattering in proportion to the density of states, which in doped crystals missed measurements by more, nearly always falling short, and sometimes had the wrong sign.", "The highest power factor is sought among the dopings of 10¹⁷ to 10²¹ per cm³ that give the coefficient the carriers' own sign, and leave the Fermi level within 0.5 eV of the gap.", "Doping only moves the Fermi level in the static crystal's bands, which is crude at 10²¹ per cm³. Phonon drag and polarons are left out, and whether the crystal can be so doped or so heated isn't calculated.", "The remaining notes are on the crystal's structure and ground state.", "Without spin–orbit coupling, the gap in r²SCAN+rVV10 of a compound of Pb, Bi or Po can be far wider than the real one, as it is in PbTe and Bi₂Te₃.", "With spin–orbit coupling a gap in r²SCAN+rVV10 is usually too narrow, so it needn't be nearer the real one than the gap without."], "caution": "Some of these results are doubtful; see the notes after them.", "values": {"net_doping_per_cm3": [1e+18, 1e+19, 1e+20, 1e+21], "seebeck_coefficient_microvolt_per_K": {"300 K": [11, 145, 119, 0], "600 K": [-7, 46, 157, 48], "900 K": [-32, -15, 110, 89]}, "seebeck_coefficient_with_scattering_by_density_of_states_microvolt_per_K": {"300 K": [-18, 17, -7, -21], "600 K": [-56, -47, -5, -31], "900 K": [-59, -59, -47, -34]}, "seebeck_coefficient_by_axis_microvolt_per_K": {"a": {"300 K": [9, 139, 108, 5], "600 K": [-21, 29, 148, 50], "900 K": [-46, -30, 96, 87]}, "c": {"300 K": [null, 334, 187, null], "600 K": [262, 287, 216, null], "900 K": [189, 205, 227, null]}}, "conductivity_over_relaxation_time_1e18_per_ohm_m_s": {"300 K": [0.52, 0.85, 6.0, 17], "600 K": [1.8, 1.8, 4.4, 17], "900 K": [3.6, 3.5, 4.2, 16]}, "conductivity_over_relaxation_time_by_axis_1e18_per_ohm_m_s": {"a": {"300 K": [0.76, 1.2, 7.8, 22], "600 K": [2.6, 2.6, 5.7, 21], "900 K": [5.1, 5.0, 5.6, 20]}, "c": {"300 K": [0.045, 0.075, 2.4, null], "600 K": [0.28, 0.35, 1.7, null], "900 K": [0.62, 0.67, 1.4, null]}}, "undoped_seebeck_coefficient_microvolt_per_K": {"300 K": -21, "600 K": -13, "900 K": -34}, "undoped_seebeck_coefficient_with_scattering_by_density_of_states_microvolt_per_K": {"300 K": -24, "600 K": -57, "900 K": -59}, "undoped_seebeck_coefficient_by_axis_microvolt_per_K": {"a": {"300 K": -23, "600 K": -27, "900 K": -48}, "c": {"300 K": 39, "600 K": 258, "900 K": 187}}, "undoped_conductivity_over_relaxation_time_1e18_per_ohm_m_s": {"300 K": 0.52, "600 K": 1.8, "900 K": 3.6}, "undoped_conductivity_over_relaxation_time_by_axis_1e18_per_ohm_m_s": {"a": {"300 K": 0.76, "600 K": 2.6, "900 K": 5.1}, "c": {"300 K": 0.046, "600 K": 0.27, "900 K": 0.62}}, "undoped_carriers_of_each_sign_per_cm3": {"300 K": 2.8e+18, "600 K": 1.4e+19, "900 K": 3.8e+19}, "fermi_level_below_the_valence_band_top_eV": {"300 K": [0.01, 0.05, 0.16, 0.31], "600 K": [-0.01, 0.01, 0.11, 0.3], "900 K": [-0.05, -0.04, 0.05, 0.27]}, "conductivity_mass_in_electron_masses": {"300 K": [0.34, 0.38, 0.47, 1.7], "600 K": [0.56, 0.57, 0.68, 1.7], "900 K": [0.9, 0.91, 0.99, 1.8]}, "seebeck_mass_in_electron_masses": {"300 K": [0.36, 0.41, 0.96, null], "600 K": [0.69, 0.71, 0.85, 0.8], "900 K": [0.89, 0.89, 0.93, 1.1]}, "highest_power_factor_over_relaxation_time_1e10_W_per_m_K2_s": {"300 K": 8.7, "600 K": 12, "900 K": 14}, "doping_at_that_power_factor_per_cm3": {"300 K": 1e+20, "600 K": 2e+20, "900 K": 4e+20}, "seebeck_coefficient_at_that_power_factor_microvolt_per_K": {"300 K": 108, "600 K": 136, "900 K": 122}, "gap_of_these_bands_eV": 0.0}, "structure": {"cell": {"a": 4.302, "c": 24.113}, "sites": [["Bi", "2d", "1/3", "2/3", 0.1562], ["Bi", "2d", "1/3", "2/3", 0.4291], ["Ge", "1a", 0, 0, 0], ["Te", "2c", 0, 0, 0.229], ["Te", "2d", "1/3", "2/3", 0.6437], ["Te", "2d", "1/3", "2/3", 0.9312], ["S", "1b", 0, 0, 0.5]], "relaxed_in": "r²SCAN+rVV10", "starting_structure": "a calculated one, made by putting other elements into a structure from the Materials Project or the Crystallography Open Database and relaxing it with the learned potential PET-OMat"}, "ground_state": {"method": "r²SCAN+rVV10", "program": "dft", "energy_above_hull_meV_per_atom": 18, "magnetic_order": "none"}, "notes_on_the_results": {"notes": ["The undoped crystal's own electrons and holes change the coefficient by 10 μV/K or more up to 10¹⁹ per cm³ at 300 K, up to 10²⁰ at 600 K and up to 10²⁰ at 900 K, and the second set's often at heavier doping and lower temperature too. Those values, of which some even have their sign reversed, hang on the gap, and on giving electrons and holes the same relaxation time. r²SCAN can close a real gap. HSE06 gives these bands a gap of 0.06 eV.", "The bands have next to no gap or overlap, against a gap of 0.62 eV without spin–orbit coupling. A narrow gap or an overlap can change much with the method, and these results with it.", "The sums count the calculated bands' states within 1.2 eV of the band edges, with BoltzTraP2's limit on the Fermi function's argument (fd._FD_XMAX) set to 60. For the second set, our script finds the mean squared velocity at each energy in bins of 0.005 meV, on up to eight randomly shifted k-meshes.", "BoltzTraP2 interpolated the bands from 609 k-points that symmetry leaves distinct, and misses further points near the edges by about 2 meV. The crystal's lattice planes lie up to 24.1 Å apart, so each k-point near a band edge was put on a line of 16 across the zone, at right angles to those planes. As a check, the sums were repeated with lines of half as many, and with a Fourier series that is smoother from one line to the next, and on a coarser mesh of the interpolated bands, each time with other random shifts. That changes the given tables of Seebeck coefficients and conductivities by 5% or less, with a coefficient's size taken as at least 86 μV/K and at most 500. Any that it changes by over 5%, or doesn't give, is null, as is an axis's coefficient wherever its conductivity is. So is any mass or power factor that rests on one, or itself changes by over 10%, or whose best doping isn't settled."]}, "run_times": {"this_property": ["r²SCAN single point, 2 runs (12 atoms): 4 s (27 k-points) and 23 s (144 k-points) on 4 vCPUs (Intel Xeon).", "r²SCAN single point with band energies (12 atoms, 98 k-points, bands at 71 k-points): 12 s on 16 vCPUs (AMD EPYC).", "r²SCAN single point with band energies (12 atoms, 98 k-points, bands at 4 k-points): 8 s on 4 vCPUs (Intel Xeon 6975P-C).", "r²SCAN+SOC single point with band energies, 4 runs (12 atoms, 98 k-points): from 25 s (bands at 3 k-points) to 64 s (bands at 51 k-points) on 16 vCPUs (Intel Xeon), summing to 2.9 min.", "r²SCAN+SOC single point with band energies, 3 runs (12 atoms, 98 k-points, bands at 178 k-points): 94 s to 3.6 min each on 16 vCPUs (Intel Xeon), summing to 8.3 min.", "BoltzTraP2, band interpolation and Boltzmann transport, 4 runs (12 atoms, 13 bands): from 27 s (309 irreducible k-points) to 70 s (609 irreducible k-points) on 4 vCPUs (AMD EPYC), summing to 3.4 min.", "Together these used 3.3 vCPU-hours."]}}